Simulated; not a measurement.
{"material": "amorphous Al₆₄Ti₁₉Si₁₁Zn₆ oxide", "family": "silicate glasses and oxynitrides", "design": {"base": "Al", "second": "Ti", "second_percent": 19, "third": "Zn", "third_percent": 6, "fourth": "Si", "fourth_percent": 11, "nitrogen": 0}, "nominal_atomic_percent": {"Al": 24.43, "O": 61.83, "Si": 4.2, "Ti": 7.25, "Zn": 2.29}, "method": "One cell of this glass, which learned potentials quenched from the melt and DFT then relaxed. One cell's values scatter about the glass's. Springs kept the hot anions from pairing. So fast a quench leaves more disorder than a real glass has, and the composition may really crystallise or unmix. VASP then calculated the cells in r²SCAN+rVV10 at one k-point, without spin. A cell counts as relaxed if no force is over 0.15 eV/Å. A learned potential proposes how the ions follow a strain or a field, and directions in which it slides are pinned. That can leave one cell's modulus a fifth too high. The moduli are Voigt's averages, an upper bound. Neighbours are counted within 1.32 times the cation's usual distance to its three nearest anions, and their means are over the cations. The mean bond length averages each kind of bond's median. The formation energy is from the elements' crystals and molecules, whose runs had their own cutoff and k-meshes, with no correction. The electrons' responses are plain r²SCAN's. The spectrum is of independent electrons on a finer mesh, with the empty bands raised by HSE06's shift. Tauc's line is fitted where α is 30,000 to 200,000 per cm, and no gap is given where it ends well below the cells' lowest transitions. The index is at 633 nm, from ε∞ in a finite field, with that spectrum's dispersion.", "check_against_measurements": {"summary": "Against measurements on dense films and bulk glasses of oxides and oxynitrides, this method's mean error, and its root-mean-square error in a change, were: density 1% low and 5% (45 cases); Young's modulus 18% low and 21% (29 cases); index 1% high and 3% (34 cases); dielectric constant κ 3% low and 37% (76 cases); Tauc gap 13% low and 23% (31 cases, and 1 with no value). Over amorphous materials of all sorts, they were 1% high and 2% for 50 bond lengths, and 1% high and 13% for 53 coordination numbers. No formation energy or thermal conductivity was compared.", "properties": {"density": {"bar": "met", "least_change_taken_as_resolved": "12%"}, "Young's modulus": {"bar": "missed, with an error in a change of 21% (23% among films), against a bar of 11% and 64% for predicting no change", "least_change_taken_as_resolved": "26%"}, "refractive index": {"bar": "missed, with an error in a change of 4.1% among films, against a bar of 3.5% and 19% for predicting no change", "least_change_taken_as_resolved": "7%"}, "dielectric constant κ": {"bar": "missed, with an error in a change of 37% (45% among films), against a bar of 15% and 90% for predicting no change", "least_change_taken_as_resolved": "45%"}, "Tauc gap": {"bar": "missed, with an error in a change of 23%, against a bar of 9% and 39% for predicting no change", "least_change_taken_as_resolved": "26%"}, "mean bond length": {"bar": "missed, with an error in a change of 2.7% among films, against a bar of 2% and 22% for predicting no change", "least_change_taken_as_resolved": "4%"}, "mean coordination number": {"bar": "missed, with an error in a change of 13% (15% among films), against a bar of 10% and 69% for predicting no change", "least_change_taken_as_resolved": "17%"}}}, "atoms_in_the_cell": {"Al": 24, "O": 62, "Si": 4, "Ti": 8, "Zn": 2}, "density_g_per_cm3": 3.222, "youngs_modulus_gpa": 114.548, "mean_coordination": 4.605, "mean_bond_length_angstrom": 1.822, "formation_energy_ev_per_atom": -3.102, "static_dielectric_constant": 11.037, "refractive_index": 1.795, "tauc_gap_ev": 4.397, "bulk_modulus_gpa": 97.206, "shear_modulus_gpa": 43.936, "electronic_dielectric_constant": 3.134, "hse06_gap_between_levels_at_gamma_ev": 4.288, "failures": [], "structure_from_the_learned_potential": {"cubic_cell_side_angstrom": 10.569, "positions_angstrom": {"Al": [[2.765, 2.637, 6.953], [10.015, 5.143, 7.909], [6.332, 7.171, 5.769], [6.907, 0.351, 1.323], [5.083, 1.377, 5.078], [4.691, 5.612, 2.099], [1.713, 8.402, 2.235], [1.011, 2.703, 9.192], [5.634, 8.088, 0.588], [9.72, 1.13, 0.435], [8.008, 2.119, 4.053], [4.98, 8.819, 3.11], [7.212, 4.54, 6.568], [9.403, 8.905, 7.001], [2.007, 5.63, 3.49], [2.727, 9.527, 10.114], [8.515, 3.57, 9.567], [9.414, 4.254, 5.026], [8.472, 8.957, 10.119], [5.528, 2.815, 2.443], [2.71, 5.247, 7.851], [0.495, 10.529, 8.303], [10.104, 0.015, 3.164], [1.116, 7.44, 8.443]], "O": [[9.431, 1.021, 4.495], [7.002, 1.725, 2.498], [7.355, 3.305, 8.283], [1.24, 3.398, 0.28], [9.469, 9.292, 8.717], [1.783, 1.113, 4.767], [0.11, 7.714, 6.698], [3.773, 5.222, 3.571], [0.11, 3.177, 5.697], [6.468, 5.525, 5.046], [5.993, 9.507, 1.814], [1.576, 9.203, 0.758], [3.507, 5.112, 0.865], [9.205, 3.455, 3.288], [5.906, 0.743, 10.496], [8.184, 5.228, 9.925], [3.155, 4.289, 6.186], [0.941, 5.448, 7.027], [10.46, 1.309, 2.003], [7.898, 3.304, 5.341], [4.512, 6.826, 5.698], [6.789, 8.628, 9.756], [8.954, 2.698, 0.427], [4.198, 1.686, 6.598], [8.957, 7.621, 0.546], [10.247, 5.291, 0.917], [1.842, 6.05, 9.513], [0.231, 1.085, 9.639], [2.915, 9.177, 5.925], [8.462, 10.473, 0.51], [6.747, 6.383, 7.388], [5.076, 2.931, 4.172], [3.223, 8.789, 3.082], [7.988, 8.579, 6.057], [2.383, 3.559, 8.43], [1.924, 6.74, 4.859], [5.847, 4.355, 1.733], [3.287, 0.637, 9.928], [5.126, 7.287, 2.147], [4.952, 8.442, 7.505], [5.83, 6.427, 10.408], [8.562, 9.648, 3.186], [5.611, 3.765, 6.627], [10.081, 6.581, 9.013], [1.597, 9.178, 8.71], [4.8, 2.771, 9.512], [10.248, 10.425, 6.701], [1.708, 6.649, 2.064], [10.099, 3.61, 8.715], [4.291, 2.029, 1.5], [6.115, 8.508, 4.468], [2.638, 7.102, 7.484], [1.384, 1.516, 7.476], [6.318, 0.705, 7.772], [1.22, 4.193, 2.763], [4.388, 5.531, 8.488], [0.874, 9.479, 3.453], [6.814, 0.824, 4.924], [4.258, 8.644, 10.122], [10.23, 5.781, 4.618], [4.368, 0.089, 4.105], [8.879, 5.121, 6.641]], "Si": [[4.467, 1.52, 0.003], [9.319, 6.202, 10.494], [0.613, 6.461, 5.721], [3.687, 7.916, 6.575]], "Ti": [[5.787, 2.343, 7.92], [4.714, 4.673, 5.166], [1.734, 5.224, 0.571], [2.625, 10.058, 4.393], [5.551, 6.898, 8.67], [10.396, 3.469, 1.903], [7.533, 9.704, 4.634], [0.304, 1.45, 5.74]], "Zn": [[5.572, 9.906, 8.866], [5.011, 4.584, 10.259]]}}, "structure_relaxed_by_dft": {"cubic_cell_side_angstrom": 10.53, "positions_angstrom": {"Al": [[2.75, 2.635, 6.904], [9.995, 5.122, 7.878], [6.374, 7.155, 5.746], [6.862, 0.378, 1.306], [5.067, 1.357, 5.047], [4.713, 5.616, 2.08], [1.667, 8.362, 2.238], [1.021, 2.667, 9.154], [5.576, 8.097, 0.607], [9.681, 1.106, 0.43], [7.982, 2.11, 4.03], [4.945, 8.846, 3.118], [7.209, 4.502, 6.563], [9.347, 8.843, 6.974], [2.035, 5.603, 3.469], [2.651, 9.541, 10.108], [8.485, 3.544, 9.528], [9.384, 4.246, 4.989], [8.415, 8.922, 10.081], [5.501, 2.823, 2.445], [2.718, 5.226, 7.83], [0.459, 10.477, 8.254], [10.07, 10.529, 3.156], [1.127, 7.403, 8.415]], "O": [[9.4, 1.016, 4.466], [6.971, 1.73, 2.484], [7.335, 3.293, 8.232], [1.238, 3.363, 0.282], [9.413, 9.258, 8.682], [1.778, 1.111, 4.728], [0.12, 7.691, 6.669], [3.789, 5.199, 3.544], [0.141, 3.18, 5.651], [6.487, 5.504, 5.018], [5.974, 9.499, 1.82], [1.482, 9.204, 0.781], [3.519, 5.084, 0.862], [9.169, 3.438, 3.267], [5.835, 0.746, 10.455], [8.144, 5.205, 9.876], [3.151, 4.285, 6.153], [0.954, 5.432, 6.998], [10.428, 1.283, 1.992], [7.883, 3.276, 5.333], [4.541, 6.79, 5.696], [6.733, 8.588, 9.713], [8.912, 2.672, 0.427], [4.177, 1.665, 6.561], [8.909, 7.596, 0.553], [10.213, 5.263, 0.918], [1.843, 6.013, 9.477], [0.213, 1.071, 9.589], [2.946, 9.152, 5.91], [8.404, 10.434, 0.507], [6.75, 6.323, 7.372], [5.067, 2.914, 4.165], [3.183, 8.778, 3.046], [7.93, 8.467, 6.037], [2.38, 3.536, 8.391], [1.943, 6.721, 4.828], [5.861, 4.348, 1.726], [3.187, 0.697, 9.91], [5.086, 7.298, 2.165], [4.966, 8.403, 7.506], [5.785, 6.426, 10.414], [8.537, 9.586, 3.182], [5.594, 3.748, 6.597], [10.051, 6.559, 8.982], [1.578, 9.147, 8.684], [4.773, 2.77, 9.463], [10.174, 10.373, 6.648], [1.714, 6.617, 2.042], [10.072, 3.592, 8.685], [4.25, 2.057, 1.51], [6.085, 8.484, 4.46], [2.643, 7.078, 7.46], [1.37, 1.497, 7.433], [6.303, 0.685, 7.727], [1.241, 4.17, 2.751], [4.395, 5.509, 8.466], [0.847, 9.405, 3.488], [6.797, 0.811, 4.903], [4.195, 8.692, 10.14], [10.196, 5.774, 4.58], [4.373, 0.059, 4.063], [8.868, 5.104, 6.606]], "Si": [[4.404, 1.544, 0.009], [9.28, 6.177, 10.462], [0.626, 6.442, 5.688], [3.704, 7.884, 6.562]], "Ti": [[5.761, 2.322, 7.882], [4.723, 4.683, 5.153], [1.75, 5.18, 0.572], [2.609, 10.018, 4.373], [5.582, 6.863, 8.652], [10.373, 3.448, 1.892], [7.509, 9.654, 4.616], [0.298, 1.451, 5.712]], "Zn": [[5.499, 9.881, 8.842], [5.039, 4.56, 10.22]]}}, "run_times": ["melt and quench on the learned potential PET-MAD-S 1.6 (with VASP's single points, to correct its pressure), 6 runs (97 to 100 atoms): 6,785 to 7,317 s each on 4 vCPUs (AMD EPYC, Intel Xeon).", "r²SCAN+rVV10 relaxation in VASP, 6 runs (97 to 100 atoms): 503 to 920 s each on 16 vCPUs (AMD EPYC, Intel Xeon).", "r²SCAN response to a field in VASP, 4 runs (97 to 100 atoms): 814 to 1,501 s each on 16 vCPUs (AMD EPYC, Intel Xeon).", "r²SCAN+rVV10 force constants in VASP, 4 runs (97 to 100 atoms): 761 to 1,165 s each on 16 vCPUs (AMD EPYC, Intel Xeon).", "r²SCAN+rVV10 elastic constants in VASP, 6 runs (97 to 100 atoms): 1,253 to 1,885 s each on 16 vCPUs (AMD EPYC, Intel Xeon).", "HSE06 levels in VASP, 4 runs (97 to 100 atoms): 130 to 229 s each on 16 vCPUs (AMD EPYC, Intel Xeon).", "r²SCAN optical spectrum in VASP, 4 runs (97 to 100 atoms): 335 to 589 s each on 16 vCPUs (AMD EPYC, Intel Xeon)."]}